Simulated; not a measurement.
{"formula": "Hf4FeCu", "space_group": "P4/mmm", "property": "altermagnetism and spin splitting", "method": {"name": "r²SCAN", "program": "dft", "known_error": "Its classing of a given order agreed with a second analysis for all 137 antiferromagnets in our tests, so it is as sure as the calculated order and structure."}, "notes": ["The values leave out spin–orbit coupling.", "The remaining notes are on the crystal's structure and ground state.", "r²SCAN puts the magnetic metals Cr, Fe and Co too low in energy beside many of their compounds, so one that has been made can seem unstable, most of all where that element is among its competing phases.", "r²SCAN can give a metal moments that are too large, or that the real one lacks, and can choose the wrong order."], "caution": "The crystal's structure or ground state is in some doubt; see the notes after the results.", "values": {"is_altermagnet": false, "largest_spin_moment_within_a_sphere_μB": 1.37}, "structure": {"cell": {"a": 3.179, "c": 10.767}, "sites": [["Hf", "2g", 0, 0, 0.3401], ["Hf", "2h", 0.5, 0.5, 0.144], ["Fe", "1a", 0, 0, 0], ["Cu", "1d", 0.5, 0.5, 0.5]], "relaxed_in": "r²SCAN", "starting_structure": "a calculated one from the Alexandria database"}, "ground_state": {"method": "r²SCAN", "program": "dft", "energy_above_hull_meV_per_atom": 70, "magnetic_order": "antiferromagnetic", "kind_of_order_is_decided_in_this_method": false}, "notes_on_the_results": {"notes": ["In the calculated order, spins are parallel out to 10.05 Å, and opposed in all of the Fe–Fe pairs at 10.77 Å and in all at 11.23 Å. The real crystal's pattern can be another.", "It isn't an altermagnet, since a translation takes one spin's atoms to the other's, which makes the two spins' bands the same at every k-point. None of the orders that were searched is one.", "The remaining notes are on the crystal's structure and ground state.", "The magnetic order is undecided, since the lowest states are too close to rank with confidence."]}}